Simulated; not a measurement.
{"material": "Sr(001) on Al-ended Ti₂AlN(0001) (211 MAX structure)", "family": "metal films on conducting carbides and nitrides", "design": {"metal": "Sr(001)", "substrate": "Ti2AlN(0001):Al"}, "interface": "Sr(001) on Al-ended Ti₂AlN(0001) (211 MAX structure)", "metal_structure": "fcc", "model": "A clean film on a clean face, at 0 K. It is strained to a common cell with at least six of its atoms to a layer, and never to a smaller one or a multiple of that, even where the two lattices match, so it usually meets the face at many different sites. The work of adhesion is the work to part them, or twice the metal's surface energy if that is less. The contact angle follows from it by the Young–Dupré equation.", "method": "r²SCAN+rVV10 with PAW at 450 eV, in the DFT code. The learned potential PET-MAD searched for the face's reconstruction and the film's placing, and DFT relaxed the lowest that it found, with the ceramic's lower half held and the film's outer layers rigid. There is no dipole correction. Each material's crystal and surface energy, and an insulator's band edges, were calculated once beforehand, and aren't among this design's timed runs.", "check_against_measurements": {"summary": "The work of adhesion was compared with published wetting, mostly read at second hand (Samsonov 1980, Xiao 1996, Nicholas 1998, Frage 2002, and others). Nearly all is of liquid drops, whose works were divided by 0.78, the median ratio of the liquids' measured tensions to the calculated surface energies. Only six pairs on these crystals were scored, too few for a verdict. Changes between Ag, Cu, Co and Ni on TiN were 0.89 J/m² off, against 1.68 for predicting none. The one change of substrate was 2.7 J/m² off, against a single doubtful angle for Co on ZrN, so the least change is supported only for a change of metal. On TiN and TiC, Ag, Cu, Co and Sn came out 0.5 to 1.2 J/m² too high. Pairs that reacted in the laboratory or were disputed were left out, though some are allowed here, such as Co on TiC. The angle was not scored, and the height is unchecked. Those six are all on the rock salt structure. Two that were found later, Cu on Mo₂C and Ag on Ti₂SnC, were missed by 0.1 and 0.2 J/m². The second was calculated to wet fully, so its value is just twice silver's surface energy. The other structures are unchecked, as are films of Sb, Bi and compounds.", "properties": {"work of adhesion": {"bar": "missed, with an error in a change of 1.30 J/m² where at most 0.45 was allowed, on 4 independent changes where 8 were needed", "least_change_taken_as_resolved": "1.5 J/m²"}}}, "warnings": ["This face's ending names its highest atoms, or an ionic crystal's highest cation, which needn't make up its whole outer plane."], "work_of_adhesion_J_per_m2": 0.84, "work_to_part_J_per_m2": 1.29, "work_to_part_before_sides_relax_J_per_m2": 1.4, "work_to_part_by_PET_MAD_J_per_m2": 1.19, "given_back_as_sides_relax_J_per_m2": {"film": 0.02, "ceramic": 0.09}, "contact_angle_degrees": 0, "metal_surface_energy_J_per_m2": 0.42, "ceramic_surface_energy_mean_of_both_faces_J_per_m2": 2.55, "first_layer_above_highest_ceramic_atom_angstrom": 2.69, "first_layer_to_nearest_ceramic_atom": {"Sr–Al": {"least_angstrom": 3.08, "mean_angstrom": 3.21, "film_atoms": 6, "film_atoms_near_the_least": 6, "near_means_within_angstrom": 0.35}, "Sr–Ti": {"least_angstrom": 5.12, "mean_angstrom": 5.22, "film_atoms": 6, "film_atoms_near_the_least": 6, "near_means_within_angstrom": 0.35}, "Sr–N": {"least_angstrom": 6.29, "mean_angstrom": 6.39, "film_atoms": 6, "film_atoms_near_the_least": 6, "near_means_within_angstrom": 0.35}}, "in_the_top_angstrom_of_a_cell_of_the_bare_face": "1 Al", "area_angstrom2": 107.0, "film_principal_strains": [0.0266, -0.0556], "angle_as_laid_between_film_shortest_in_plane_bond_and_face_shortest_repeat_degrees": 12.2, "k_mesh": [4, 2, 1], "crystals": ["Ti₂AlN is indexed in P63/mmc, with a = 2.971 Å, c = 13.601 Å, as DFT relaxed it. It started from the Materials Project's entry mp-4978, which PET-MAD relaxed first."], "structure_relaxed_by_PET_MAD": {"cell_angstrom": [[-2.971, 5.146, 0.0], [-14.855, -10.292, 0.0], [0.0, 0.0, 34.591]], "elements": ["Al", "Al", "Al", "Al", "Al", "Al", "Al", "Al", "Al", "Al", "Al", "Al", "Al", "Al", "Ti", "Ti", "Ti", "Ti", "Ti", "Ti", "Ti", "Ti", "Ti", "Ti", "Ti", "Ti", "Ti", "Ti", "N", "N", "N", "N", "N", "N", "N", "N", "N", "N", "N", "N", "N", "N", "Ti", "Ti", "Ti", "Ti", "Ti", "Ti", "Ti", "Ti", "Ti", "Ti", "Ti", "Ti", "Ti", "Ti", "Al", "Al", "Al", "Al", "Al", "Al", "Al", "Al", "Al", "Al", "Al", "Al", "Al", "Al", "Ti", "Ti", "Ti", "Ti", "Ti", "Ti", "Ti", "Ti", "Ti", "Ti", "Ti", "Ti", "Ti", "Ti", "N", "N", "N", "N", "N", "N", "N", "N", "N", "N", "N", "N", "N", "N", "Ti", "Ti", "Ti", "Ti", "Ti", "Ti", "Ti", "Ti", "Ti", "Ti", "Ti", "Ti", "Ti", "Ti", "Sr", "Sr", "Sr", "Sr", "Sr", "Sr", "Sr", "Sr", "Sr", "Sr", "Sr", "Sr", "Sr", "Sr", "Sr", "Sr", "Sr", "Sr", "Sr", "Sr", "Sr", "Sr", "Sr", "Sr"], "positions_angstrom": [[-14.803, -6.898, 16.908], [-13.491, -4.25, 16.896], [-16.419, -4.398, 16.817], [-11.881, -6.739, 16.881], [-10.203, -4.331, 16.825], [-8.934, -1.665, 16.979], [-11.874, -1.801, 16.942], [-7.342, -4.111, 16.754], [-5.819, -1.712, 16.786], [-4.479, 0.859, 17.005], [-7.417, 0.898, 16.89], [-2.975, -1.696, 16.624], [-1.553, 0.781, 16.852], [-3.092, 3.429, 16.817], [-13.384, -6.002, 14.621], [-11.882, -3.442, 14.657], [-14.877, -3.426, 14.641], [-10.388, -6.013, 14.617], [-8.902, -3.405, 14.596], [-7.426, -0.858, 14.633], [-10.401, -0.847, 14.648], [-5.911, -3.419, 14.57], [-4.455, -0.838, 14.558], [-2.992, 1.7, 14.603], [-5.937, 1.706, 14.581], [-1.486, -0.856, 14.553], [-14.874, -8.589, 14.61], [-16.35, -6.025, 14.613], [-14.862, -5.144, 13.451], [-13.372, -2.58, 13.462], [-13.377, -7.72, 13.45], [-11.885, -5.148, 13.459], [-10.406, -2.569, 13.458], [-8.915, -0.001, 13.439], [-8.912, -5.14, 13.448], [-7.422, -2.569, 13.425], [-5.952, -0.003, 13.411], [-4.459, 2.573, 13.402], [-4.448, -2.565, 13.397], [-2.97, 0.0, 13.393], [-16.348, -7.726, 13.432], [-14.849, -10.292, 13.416], [-14.854, -6.861, 12.275], [-13.369, -4.288, 12.289], [-16.335, -4.287, 12.274], [-11.885, -6.864, 12.285], [-10.406, -4.289, 12.283], [-8.921, -1.713, 12.277], [-11.885, -1.72, 12.288], [-7.434, -4.296, 12.269], [-5.953, -1.715, 12.25], [-4.459, 0.858, 12.245], [-7.433, 0.848, 12.254], [-2.972, -1.72, 12.238], [-1.483, 0.863, 12.252], [-2.963, 3.426, 12.254], [-13.369, -6.004, 10.035], [-11.884, -3.431, 10.035], [-14.855, -3.431, 10.035], [-10.398, -6.004, 10.035], [-8.913, -3.431, 10.035], [-7.427, -0.858, 10.035], [-10.398, -0.858, 10.035], [-5.942, -3.431, 10.035], [-4.456, -0.858, 10.035], [-2.971, 1.715, 10.035], [-5.942, 1.715, 10.035], [-1.485, -0.858, 10.035], [-14.855, -8.576, 10.035], [-16.34, -6.004, 10.035], [-14.857, -6.86, 7.791], [-13.371, -4.287, 7.791], [-16.342, -4.287, 7.791], [-11.886, -6.86, 7.791], [-10.4, -4.287, 7.791], [-8.915, -1.714, 7.791], [-11.886, -1.714, 7.791], [-7.429, -4.287, 7.791], [-5.944, -1.714, 7.791], [-4.458, 0.859, 7.791], [-7.429, 0.859, 7.791], [-2.973, -1.714, 7.791], [-1.487, 0.859, 7.791], [-2.973, 3.432, 7.791], [-14.857, -5.144, 6.629], [-13.371, -2.571, 6.629], [-13.371, -7.717, 6.629], [-11.886, -5.144, 6.629], [-10.4, -2.571, 6.629], [-8.915, 0.002, 6.629], [-8.915, -5.144, 6.629], [-7.43, -2.571, 6.629], [-5.944, 0.002, 6.629], [-4.459, 2.575, 6.629], [-4.459, -2.571, 6.629], [-2.973, 0.002, 6.629], [-1.488, 2.575, 6.629], [-0.002, 0.002, 6.629], [-13.371, -6.002, 5.5], [-11.886, -3.429, 5.5], [-14.856, -3.429, 5.5], [-10.4, -6.002, 5.5], [-8.915, -3.429, 5.5], [-7.429, -0.856, 5.5], [-10.4, -0.856, 5.5], [-5.944, -3.429, 5.5], [-4.458, -0.856, 5.5], [-2.973, 1.717, 5.5], [-5.944, 1.717, 5.5], [-1.487, -0.856, 5.5], [-14.856, -8.574, 5.5], [-16.342, -6.002, 5.5], [-2.801, -1.732, 19.634], [-1.76, 2.581, 19.641], [-7.809, -5.188, 19.672], [-6.831, -0.848, 19.706], [-12.638, -8.46, 19.688], [-11.711, -4.263, 19.664], [-4.293, 0.864, 22.903], [-0.328, 0.007, 22.909], [-9.253, -2.55, 22.935], [-5.291, -3.415, 22.919], [-14.192, -5.973, 22.924], [-10.235, -6.83, 22.939], [-2.812, -1.692, 26.058], [-1.822, 2.596, 26.058], [-7.764, -5.123, 26.058], [-6.774, -0.834, 26.058], [-12.716, -8.553, 26.058], [-11.725, -4.265, 26.058], [-4.298, 0.881, 29.091], [-0.337, 0.023, 29.091], [-9.249, -2.55, 29.091], [-5.288, -3.407, 29.091], [-14.201, -5.98, 29.091], [-10.24, -6.838, 29.091]]}, "structure_relaxed_by_DFT": {"cell_angstrom": [[-2.971, 5.146, 0.0], [-14.855, -10.292, 0.0], [0.0, 0.0, 34.591]], "elements": ["Al", "Al", "Al", "Al", "Al", "Al", "Al", "Al", "Al", "Al", "Al", "Al", "Al", "Al", "Ti", "Ti", "Ti", "Ti", "Ti", "Ti", "Ti", "Ti", "Ti", "Ti", "Ti", "Ti", "Ti", "Ti", "N", "N", "N", "N", "N", "N", "N", "N", "N", "N", "N", "N", "N", "N", "Ti", "Ti", "Ti", "Ti", "Ti", "Ti", "Ti", "Ti", "Ti", "Ti", "Ti", "Ti", "Ti", "Ti", "Al", "Al", "Al", "Al", "Al", "Al", "Al", "Al", "Al", "Al", "Al", "Al", "Al", "Al", "Ti", "Ti", "Ti", "Ti", "Ti", "Ti", "Ti", "Ti", "Ti", "Ti", "Ti", "Ti", "Ti", "Ti", "N", "N", "N", "N", "N", "N", "N", "N", "N", "N", "N", "N", "N", "N", "Ti", "Ti", "Ti", "Ti", "Ti", "Ti", "Ti", "Ti", "Ti", "Ti", "Ti", "Ti", "Ti", "Ti", "Sr", "Sr", "Sr", "Sr", "Sr", "Sr", "Sr", "Sr", "Sr", "Sr", "Sr", "Sr", "Sr", "Sr", "Sr", "Sr", "Sr", "Sr", "Sr", "Sr", "Sr", "Sr", "Sr", "Sr"], "positions_angstrom": [[-14.78, -6.89, 16.916], [-13.495, -4.266, 16.889], [-16.416, -4.394, 16.804], [-11.872, -6.743, 16.849], [-10.18, -4.332, 16.815], [-8.941, -1.686, 17.006], [-11.928, -1.801, 16.956], [-7.338, -4.105, 16.73], [-5.834, -1.712, 16.764], [-4.48, 0.854, 17.04], [-7.465, 0.893, 16.897], [-2.983, -1.681, 16.661], [-1.534, 0.771, 16.842], [-3.114, 3.43, 16.821], [-13.385, -6.0, 14.606], [-11.885, -3.443, 14.651], [-14.874, -3.427, 14.622], [-10.391, -6.014, 14.596], [-8.906, -3.403, 14.579], [-7.427, -0.855, 14.62], [-10.404, -0.846, 14.651], [-5.918, -3.418, 14.555], [-4.453, -0.836, 14.548], [-2.982, 1.706, 14.598], [-5.938, 1.71, 14.593], [-1.483, -0.853, 14.543], [-14.867, -8.588, 14.595], [-16.351, -6.022, 14.609], [-14.865, -5.145, 13.445], [-13.372, -2.584, 13.454], [-13.379, -7.719, 13.44], [-11.885, -5.148, 13.453], [-10.41, -2.566, 13.456], [-8.917, -0.004, 13.437], [-8.91, -5.139, 13.445], [-7.421, -2.562, 13.421], [-5.955, 0.0, 13.415], [-4.458, 2.567, 13.411], [-4.443, -2.564, 13.407], [-2.97, 0.006, 13.398], [-16.35, -7.727, 13.43], [-14.847, -10.292, 13.418], [-14.86, -6.862, 12.267], [-13.37, -4.287, 12.279], [-16.338, -4.289, 12.264], [-11.888, -6.863, 12.274], [-10.407, -4.286, 12.278], [-8.92, -1.709, 12.269], [-11.883, -1.718, 12.281], [-7.433, -4.294, 12.265], [-5.949, -1.711, 12.247], [-4.462, 0.86, 12.242], [-7.43, 0.854, 12.251], [-2.971, -1.719, 12.24], [-1.486, 0.861, 12.247], [-2.968, 3.426, 12.251], [-13.369, -6.004, 10.035], [-11.884, -3.431, 10.035], [-14.855, -3.431, 10.035], [-10.398, -6.004, 10.035], [-8.913, -3.431, 10.035], [-7.427, -0.858, 10.035], [-10.398, -0.858, 10.035], [-5.942, -3.431, 10.035], [-4.456, -0.858, 10.035], [-2.971, 1.715, 10.035], [-5.942, 1.715, 10.035], [-1.485, -0.858, 10.035], [-14.855, -8.576, 10.035], [-16.34, -6.004, 10.035], [-14.857, -6.86, 7.791], [-13.371, -4.287, 7.791], [-16.342, -4.287, 7.791], [-11.886, -6.86, 7.791], [-10.4, -4.287, 7.791], [-8.915, -1.714, 7.791], [-11.886, -1.714, 7.791], [-7.429, -4.287, 7.791], [-5.944, -1.714, 7.791], [-4.458, 0.859, 7.791], [-7.429, 0.859, 7.791], [-2.973, -1.714, 7.791], [-1.487, 0.859, 7.791], [-2.973, 3.432, 7.791], [-14.857, -5.144, 6.629], [-13.371, -2.571, 6.629], [-13.371, -7.717, 6.629], [-11.886, -5.144, 6.629], [-10.4, -2.571, 6.629], [-8.915, 0.002, 6.629], [-8.915, -5.144, 6.629], [-7.43, -2.571, 6.629], [-5.944, 0.002, 6.629], [-4.459, 2.575, 6.629], [-4.459, -2.571, 6.629], [-2.973, 0.002, 6.629], [-1.488, 2.575, 6.629], [-0.002, 0.002, 6.629], [-13.371, -6.002, 5.5], [-11.886, -3.429, 5.5], [-14.856, -3.429, 5.5], [-10.4, -6.002, 5.5], [-8.915, -3.429, 5.5], [-7.429, -0.856, 5.5], [-10.4, -0.856, 5.5], [-5.944, -3.429, 5.5], [-4.458, -0.856, 5.5], [-2.973, 1.717, 5.5], [-5.944, 1.717, 5.5], [-1.487, -0.856, 5.5], [-14.856, -8.574, 5.5], [-16.342, -6.002, 5.5], [-2.763, -1.721, 19.735], [-1.8, 2.581, 19.713], [-7.754, -5.161, 19.704], [-6.748, -0.866, 19.769], [-12.64, -8.463, 19.729], [-11.692, -4.279, 19.701], [-4.284, 0.87, 22.933], [-0.324, 0.023, 22.944], [-9.241, -2.562, 22.949], [-5.277, -3.423, 22.967], [-14.19, -5.972, 22.951], [-10.223, -6.836, 22.96], [-2.812, -1.695, 26.076], [-1.822, 2.593, 26.076], [-7.764, -5.126, 26.076], [-6.774, -0.838, 26.076], [-12.716, -8.556, 26.076], [-11.725, -4.268, 26.076], [-4.298, 0.878, 29.109], [-0.337, 0.02, 29.109], [-9.249, -2.553, 29.109], [-5.288, -3.411, 29.109], [-14.201, -5.984, 29.109], [-10.24, -6.841, 29.109]]}, "work_of_adhesion_is_capped": "The calculated work to part is larger than the metal's own work of cohesion, so the work of adhesion is the latter. The work to part is the interface's, and a margin of under about 0.1 J/m² doesn't settle which would break first.", "notes_on_the_results": {"warnings": ["The ceramic's top, from which the height is taken, is at its highest Al, and 0.21 Å above the bare face's. Of the atoms in its outer 1 Å, 3 of 14 Al have risen by 0.13 to 0.24 Å and 1 of 14 Al has sunk by 0.17 Å. The rest have kept their heights within 0.1 Å."]}, "run_times": ["search of a film's placings with PET-MAD (136 atoms): 115 s on 16 vCPUs (AMD EPYC).", "r²SCAN+rVV10 relaxation of a slab, 5 runs (24 to 136 atoms): 33 to 308 s each on 16 vCPUs (AMD EPYC, Intel Xeon)."]}